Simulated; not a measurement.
{"formula": "Mg4Ag5In", "space_group": "P4/mmm", "property": "relaxed structure and formation energy", "method": {"name": "r²SCAN", "program": "dft", "known_error": "On alloys and other crystals with few anions or none in our tests, it missed measured formation enthalpies by 0.05 eV per atom and volumes by 1.5% on average. Its competing phases and elements may have used any of our builds. Put on one zero, their energies agreed within 0.13 meV per atom in nine of ten, but about one magnetic run in fifty ended in another state."}, "notes": ["A learned potential took the relaxation's first steps, and DFT finished it. No distortion of lower symmetry was looked for, except any that an order of spins or orbitals brings, so the crystal may be unstable against one.", "The hull is built from a list of measured and predicted phases of these elements, in the same method. Most of those were relaxed by a learned potential and then loosely by DFT, which in a few left the potential's cell as it was.", "In our tests the cohesive energies of 22 transition metals missed by 0.4 eV per atom on average, and a compound carries its elements' errors in proportion.", "The states at the Fermi level are averaged over about 0.1 eV.", "A label such as Mg1 counts that element's sites, in the structure's order.", "The formation energy is relative to hcp Mg, fcc Ag and tetragonal In.", "Our list of phases has no other structure of this formula, so none was compared."], "values": {"formation_energy_eV_per_atom": -0.176, "energy_above_hull_meV_per_atom": 18, "cohesive_energy_eV_per_atom": 2.54, "band_gap_eV": 0.0, "states_at_fermi_level_per_eV_per_atom": 0.27, "unenhanced_sommerfeld_coefficient_mJ_per_K2_per_mol_of_atoms": 0.63, "density_g_per_cm3": 6.77, "volume_Å3_per_atom": 18.42, "magnetic_order": "none", "dimensions_of_bonding": 3, "is_polar": false, "nearest_neighbours_Å": {"Mg–Ag": 2.85, "Ag–In": 2.97}, "neighbours": {"Mg1": "8 Ag (4 at 2.87 and 4 at 2.88 Å) and 6 Mg (1 at 3.24, 1 at 3.25 and 4 at 3.34 Å)", "Mg2": "8 Ag at 2.85 Å, 5 Mg (1 at 3.24 and 4 at 3.34 Å) and 1 In at 3.39 Å", "Ag1": "8 Mg at 2.87 Å and 6 Ag (2 at 3.27 and 4 at 3.34 Å)", "Ag2": "8 Mg (4 at 2.85 and 4 at 2.88 Å) and 6 Ag (1 at 3.19, 1 at 3.27 and 4 at 3.34 Å)", "Ag3": "4 Mg at 2.85 Å, 4 In at 2.97 Å and 5 Ag (1 at 3.19 and 4 at 3.34 Å)", "In": "8 Ag at 2.97 Å, 4 In at 3.34 Å and 2 Mg at 3.39 Å"}, "lowest_mixture_of_other_formulas": [{"formula": "Mg5Ag6In", "space_group": "Immm", "share_of_atoms": 0.9, "formation_energy_eV_per_atom": -0.198, "structure_is_from": "Alexandria"}, {"formula": "MgAg2In", "space_group": "Fm-3m", "share_of_atoms": 0.1, "formation_energy_eV_per_atom": -0.159, "structure_is_from": "the Materials Project"}], "energy_above_that_mixture_meV_per_atom": 18}, "structure": {"cell": {"a": 3.339, "c": 16.516}, "sites": [["Mg", "2g", 0, 0, 0.0985], ["Mg", "2g", 0, 0, 0.2945], ["Ag", "1c", 0.5, 0.5, 0], ["Ag", "2h", 0.5, 0.5, 0.198], ["Ag", "2h", 0.5, 0.5, 0.391], ["In", "1b", 0, 0, 0.5]], "relaxed_in": "r²SCAN", "before_relaxation": {"source": "a calculated one, made by putting other elements into a structure from the Materials Project or the Crystallography Open Database and relaxing it with the learned potential PET-OMat", "space_group": "P4/mmm", "cell": {"a": 3.367, "c": 16.649}, "sites": [["Mg", "2g", 0, 0, 0.0981], ["Mg", "2g", 0, 0, 0.2939], ["Ag", "1c", 0.5, 0.5, 0], ["Ag", "2h", 0.5, 0.5, 0.1974], ["Ag", "2h", 0.5, 0.5, 0.3902], ["In", "1b", 0, 0, 0.5]]}}, "notes_on_the_results": {"notes": ["The relaxed crystal is itself among the listed phases, one from Alexandria.", "No lower state came from starting with parallel spins."]}, "run_times": {"relaxation_and_ground_state": ["The learned potential PET-MAD, first guess at the structure, which DFT may not use (10 atoms): 12 s on 4 vCPUs (Intel Xeon).", "r²SCAN single point, 5 runs (10 atoms): from 9 s (256 k-points, light settings) to 25 s (256 k-points, spin-polarised, light settings) on 4 vCPUs (AMD EPYC), summing to 73 s.", "r²SCAN relaxation, 2 runs (10 atoms): 11 s (256 k-points, 6 steps) and 15 s (484 k-points, 7 steps) on 16 vCPUs (AMD EPYC).", "r²SCAN single point with band energies (10 atoms, 288 k-points, bands at 141 k-points): 14 s on 16 vCPUs (AMD EPYC).", "Together these used 16 vCPU-minutes."]}}